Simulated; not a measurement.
{"formula": "Ag2CdSiTe2Se2", "space_group": "C2", "property": "electronic permittivity and Born charges", "method": {"name": "HSE06 perturbation theory, with the ions held, on the structure from r²SCAN+rVV10", "program": "dft", "known_error": "In our tests of HSE06 on 19 crystals without moments, the electronic permittivity was typically 2% from the measured one, and at worst 35% too low."}, "notes": ["Those differ slightly, which adds to the error of any difference between the runs, and can by itself fail a check.", "The indices and the reflectance, at normal incidence, hold well below the gap and above the vibrations, and the polarisability is by Clausius and Mossotti's relation. A single permittivity is a mean over directions, and the single index and the reflectance follow from the mean electronic permittivity. The principal indices are listed lowest first, and the birefringence is their spread.", "Tensors have x along a and y in the plane of a and b, and a Born tensor is that of the atom at its site's listed position, with a row for each direction of the field.", "The structure's stability wasn't tested in HSE06.", "The values leave out spin–orbit coupling.", "The remaining notes are on the crystal's structure and ground state.", "r²SCAN+rVV10 puts Cu's and Ag's filled d levels too high, so such a compound's gap is typically 0.6 to 1.1 eV too narrow, and can close.", "With spin–orbit coupling a gap in r²SCAN+rVV10 is usually too narrow, so it needn't be nearer the real one than the gap without."], "caution": "Some of these results are doubtful; see the notes after them.", "values": {"electronic_permittivity": 7.48, "refractive_index": 2.74, "principal_refractive_indices": [2.69, 2.73, 2.785], "birefringence": 0.095, "reflectance_below_the_gap": 0.216, "electronic_polarisability_Å3_per_formula_unit": 36.4, "electronic_permittivity_tensor": [[7.43, 0, 0.25], [0, 7.45, 0], [0.25, 0, 7.56]], "born_charges_e": [{"site": "Ag", "mean": 1.14, "tensor": [[1.23, -0.01, 0.18], [-0.12, 1.07, -0.02], [0.02, -0.06, 1.12]]}, {"site": "Cd", "mean": 2.39, "tensor": [[1.88, 0, -0.45], [0, 2.8, 0], [-0.47, 0, 2.48]]}, {"site": "Si", "mean": 2.53, "tensor": [[2.51, 0, -0.12], [0, 2.53, 0], [-0.01, 0, 2.54]]}, {"site": "Te", "mean": -1.54, "tensor": [[-1.32, -0.19, -0.07], [-0.19, -1.51, 0.56], [-0.03, 0.62, -1.79]]}, {"site": "Se", "mean": -2.06, "tensor": [[-2.11, -0.52, 0.18], [-0.74, -2.22, 0.59], [0.25, 0.52, -1.85]]}]}, "structure": {"cell": {"a": 13.541, "b": 6.044, "c": 6.004, "beta": 114.75}, "sites": [["Ag", "4c", 0.2487, 0, 0.2842], ["Cd", "2a", 0, 0.533, 0], ["Si", "2b", 0, 0.051, 0.5], ["Te", "4c", 0.1277, 0.8039, 0.8387], ["Se", "4c", 0.1102, 0.253, 0.3738]], "relaxed_in": "r²SCAN+rVV10", "starting_structure": "a calculated one from the Open Quantum Materials Database"}, "ground_state": {"method": "r²SCAN+rVV10", "program": "dft", "energy_above_hull_meV_per_atom": 60, "magnetic_order": "none"}, "notes_on_the_results": {"notes": ["The field's k-mesh was a little too coarse. So HSE06's response is corrected by two thirds of the change that r²SCAN shows from that mesh to a converged one, since HSE06's electronic permittivity changed by about that share in our tests. Uncorrected, the mean electronic permittivity is 7.34.", "Where the gap without exact exchange is narrow or closed, as it is here, HSE06's electronic permittivity can be far off."]}, "run_times": {"this_property": ["HSE06 single point (8 atoms, 36 k-points): 25 s on 16 vCPUs (AMD EPYC).", "HSE06 DFPT permittivity and Born charges with their ground state (8 atoms, 36 k-points): 22 min on 16 vCPUs (AMD EPYC).", "HSE06 DFPT permittivity and Born charges with their ground state (8 atoms, 128 k-points): 39 min on 32 vCPUs (AMD EPYC).", "r²SCAN DFPT permittivity and Born charges with their ground state, 2 runs (8 atoms): 81 s (36 k-points) and 4.1 min (128 k-points) on 16 vCPUs (AMD EPYC).", "r²SCAN DFPT permittivity and Born charges with their ground state (8 atoms, 96 k-points, 320-point k-mesh for the density and further k-points of its own for the field's response): 3.1 min on 4 vCPUs (AMD EPYC 9R05).", "Together these used 28 vCPU-hours."]}}